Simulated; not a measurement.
{"property": "energy of a planar fault", "host": "ZnS", "host_structure": "zinc-blende", "fault": "coherent twin boundary on (1 1 1)", "condition": "10×10²⁰ free holes per cm³", "series": ["The coherent twin boundary on (1 1 1) in zinc-blende ZnS, by free carriers"], "definition": "The energy is the excess over the perfect crystal, for each unit of the fault's area. The twin is a rotated one, which keeps the crystal's polarity. The carriers have a uniform background of opposite charge in place of dopants, in the neutral crystal's lattice. The smearing weakens their binding, and a deep level can draw only on the carriers of this short cell.", "method": "r²SCAN, with plane waves and PAW, in a periodic cell of 44 atoms with no vacuum, and two boundaries in its 68 Å. The stacking defines the structure, so none was searched for. The atoms and the cell relaxed along the normal, keeping the threefold symmetry. The plane waves faded out smoothly about a cutoff of 360 eV, with Gaussian smearing of 0.1 eV, and energies are taken to zero width. It was relaxed on 13×13×1 k-points, and its energy is on 27×27×2. The DFT code's search for lower electronic states ran on each final structure, and included magnetic ones. HSE06, PBEsol and LDA repeated it as single points on r²SCAN's structures, at 300, 300 and 300 eV. The structures were scaled by 0.994 for PBEsol and 0.983 for LDA, which brings the pure host to that functional's own volume. HSE06 took the coarser mesh, and its energies add r²SCAN's change from that to the finer one. There is no spin–orbit coupling, and no vibration or temperature. Neighbours are listed out to 2.85 Å, or to 1.22 times the nearest one's distance if that is more.", "known_errors": "Against measured intrinsic, I2 and single Shockley faults in 20 semiconductors, the median error was 10% (6 mJ/m²) in r²SCAN, 11% in HSE06, 18% in PBEsol and 29% in LDA. r²SCAN missed by a factor of 1.7 to 4.6 in ZnO, where it was low, and in GaN, InN, BeO, ZnS and ZnSe, where it was high. Other stackings' energies weren't checked. Cells half as long again moved 14 faults' energies by 1.2 mJ/m² (0.5%) on average, and at most by 9 (2.5%). The effect of strain or of carriers hasn't been checked against measurements.", "fault_energy_mJ_per_m2": {"r2SCAN": 6.8, "HSE06": 2.8, "PBEsol": 7.0, "LDA": 8.8}, "agreement": "The methods agree on the sign. They span 6, or 94% of their mean size.", "at_the_fault_r2SCAN": {"energy_for_each_cell_of_the_plane_meV": 5.4, "area_of_that_cell_ang2": 12.58, "on_the_coarser_mesh_mJ_per_m2": 7.2, "expansion_along_the_normal_ang": 0.012, "layers_by_cubic_or_hexagonal_stacking": "ccccchcccccccccchccccc", "nearest_inequivalent_atoms": [{"element": "S", "height_ang": -5.06, "stacking": "cubic", "neighbours_ang": "4 Zn at 2.334", "bader_charge_e": -0.94}, {"element": "Zn", "height_ang": -4.29, "stacking": "cubic", "neighbours_ang": "4 S at 2.334", "bader_charge_e": 0.98}, {"element": "S", "height_ang": -1.95, "stacking": "cubic", "neighbours_ang": "4 Zn at 2.336", "bader_charge_e": -0.94}, {"element": "Zn", "height_ang": -1.17, "stacking": "hexagonal", "neighbours_ang": "4 S at 2.337", "bader_charge_e": 0.98}, {"element": "S", "height_ang": 1.17, "stacking": "hexagonal", "neighbours_ang": "4 Zn at 2.336", "bader_charge_e": -0.94}, {"element": "Zn", "height_ang": 1.95, "stacking": "cubic", "neighbours_ang": "4 S at 2.335", "bader_charge_e": 0.98}, {"element": "S", "height_ang": 4.28, "stacking": "cubic", "neighbours_ang": "4 Zn at 2.334", "bader_charge_e": -0.94}, {"element": "Zn", "height_ang": 5.06, "stacking": "cubic", "neighbours_ang": "4 S at 2.334", "bader_charge_e": 0.98}]}, "perfect_crystal_r2SCAN": {"space_group": "F-43m (216)", "unstrained_cell_to_which_the_indices_refer": {"a_ang": 5.39, "b_ang": 5.39, "c_ang": 5.39, "alpha": 90.0, "beta": 90.0, "gamma": 90.0}, "bulk_modulus_at_fixed_shape_and_sites_GPa": 79, "unstrained_gap_eV": 2.71, "atoms": [{"element": "S", "neighbours_ang": "4 Zn at 2.334", "bader_charge_e": -0.94}, {"element": "Zn", "neighbours_ang": "4 S at 2.334", "bader_charge_e": 0.98}]}, "structure_r2SCAN": {"space_group": "P6_3mc (186)", "cell_ang": [[3.812, 0.0, 0.0], [1.906, 3.301, 0.0], [0.0, 0.0, 68.49]], "atoms_ang": ["Zn 0.000 0.000 -0.013", "S 0.000 0.000 2.322", "Zn 3.812 2.201 3.100", "S 3.812 2.201 5.434", "Zn 1.906 1.100 6.212", "S 1.906 1.100 8.546", "Zn 0.000 0.000 9.324", "S 0.000 0.000 11.658", "Zn 3.812 2.201 12.436", "S 3.812 2.201 14.770", "Zn 1.906 1.100 15.554", "S 1.906 1.100 17.892", "Zn 3.812 2.201 18.672", "S 3.812 2.201 21.006", "Zn 0.000 0.000 21.784", "S 0.000 0.000 24.118", "Zn 1.906 1.100 24.896", "S 1.906 1.100 27.231", "Zn 3.812 2.201 28.008", "S 3.812 2.201 30.343", "Zn 0.000 0.000 31.121", "S 0.000 0.000 33.455", "Zn 1.906 1.100 34.233", "S 1.906 1.100 36.567", "Zn 3.812 2.201 37.345", "S 3.812 2.201 39.679", "Zn 0.000 0.000 40.457", "S 0.000 0.000 42.791", "Zn 1.906 1.100 43.569", "S 1.906 1.100 45.903", "Zn 3.812 2.201 46.681", "S 3.812 2.201 49.016", "Zn 0.000 0.000 49.799", "S 0.000 0.000 52.137", "Zn 3.812 2.201 52.917", "S 3.812 2.201 55.251", "Zn 1.906 1.100 56.029", "S 1.906 1.100 58.364", "Zn 0.000 0.000 59.141", "S 0.000 0.000 61.476", "Zn 3.812 2.201 62.254", "S 3.812 2.201 64.588", "Zn 1.906 1.100 65.366", "S 1.906 1.100 67.700"]}, "notes_on_the_results": {"doubts": ["In HSE06 the DFT code warned of excitonic_instability. That is a numerical caution on a cell with little or no gap, and not a finding."]}, "run_times": ["r²SCAN relaxation of the perfect crystal, in the DFT code (2 atoms): 7 s on 8 vCPUs (AMD EPYC).", "r²SCAN relaxation of a fault, with single points of it and of the perfect crystal, in the DFT code, in which at least one calculation stopped for want of memory (44 atoms): 617 s on 16 vCPUs (AMD EPYC).", "HSE06 single points on r²SCAN's structures, in the DFT code (44 atoms): 3,614 s on 16 vCPUs (Intel Xeon).", "PBEsol search for the perfect crystal's volume, in the DFT code (2 atoms): 4 s on 8 vCPUs (AMD EPYC).", "PBEsol single points on r²SCAN's structures, in the DFT code (44 atoms): 630 s on 32 vCPUs (Intel Xeon).", "LDA search for the perfect crystal's volume, in the DFT code (2 atoms): 4 s on 8 vCPUs (AMD EPYC).", "LDA single points on r²SCAN's structures, in the DFT code (44 atoms): 318 s on 32 vCPUs (AMD EPYC 9755)."]}